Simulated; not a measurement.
{"formula": "C5H3ClCuNS", "space_group": "P2_1/c", "property": "surface energy and band edges", "of": {"face": "(0 0 1)", "termination": "H, with H at 0.36 Å, C (out of CH) at 0.57 Å, C (out of CN) at 0.77 Å, Cl (out of CSCl) at 0.94 Å, C at 1.13 Å, C at 1.53 Å, CS (out of CSCl) at 1.86 Å, N (out of CN) at 2.00 Å, H (out of CH) at 2.24 Å, Cu at 2.61 Å and H at 3.57 Å beneath it as cut"}, "method": {"name": "r²SCAN+rVV10 on a slab, with HSE06 for the band edges that are marked so", "program": "dft", "known_error": "In our tests on ten faces, ionisation energies were on average 0.4 eV off in HSE06 and 0.8 in r²SCAN, and up to 1.1 and 1.7 too low (MgO), and seven faces' affinities 0.3 and 0.4 eV off on average, and up to 0.9 and 1.2; the surface energy is untested."}, "notes": ["Layers, chains or molecules can stay where the learned potential left them, with forces under the limit, so the outer atoms' moves are unsure.", "The cut isn't flat, but goes round some atoms.", "The cut breaks 2.5 Cu–S (2.29 Å) bonds per nm², for the two new faces together.", "The slab is bare and stoichiometric. A learned potential (PET-OMat) chose its cut and starting positions, from which r²SCAN+rVV10 relaxed it, with its middle held. A reconstruction may have been missed.", "The remaining notes are on the crystal's structure and ground state.", "r²SCAN+rVV10 puts Cu's and Ag's filled d levels too high, so such a compound's gap is typically 0.6 to 1.1 eV too narrow, and can close."], "values": {"surface_energy_J_per_m2": 0.24, "ionisation_energy_eV": 4.42, "electron_affinity_eV": 3.02, "ionisation_energy_hse06_eV": 4.95, "electron_affinity_hse06_eV": 2.69, "gap_at_face_eV": 1.4, "tensile_surface_stress_averaged_over_directions_N_per_m": 0.0, "outer_atoms_move_out_from_slab_middle_A": {"H": 0.2}}, "structure": {"cell": {"a": 13.53, "b": 5.855, "c": 7.227, "beta": 98.77}, "sites": [["Cu", "4e", 0.0241, 0.1957, 0.0789], ["C", "4e", 0.167, 0.6451, 0.7302], ["C", "4e", 0.2385, 0.2098, 0.1889], ["C", "4e", 0.2567, 0.7192, 0.8364], ["C", "4e", 0.3296, 0.1399, 0.2854], ["C", "4e", 0.3392, 0.5777, 0.8643], ["N", "4e", 0.158, 0.0722, 0.1641], ["H", "4e", 0.2277, 0.1199, 0.6308], ["H", "4e", 0.261, 0.6102, 0.3945], ["H", "4e", 0.4092, 0.634, 0.9442], ["S", "4e", 0.0658, 0.6677, 0.1784], ["Cl", "4e", 0.4297, 0.1718, 0.8126]], "relaxed_in": "r²SCAN+rVV10", "starting_structure": "a measured one from the Crystallography Open Database", "slab": {"atoms": 144, "thickness_A": 21.4, "surface_cell": {"a": 5.85, "b": 13.53, "gamma": 90.0}}}, "ground_state": {"method": "r²SCAN+rVV10", "program": "dft", "energy_above_hull_meV_per_atom": 314, "magnetic_order": "none"}, "notes_on_the_results": {"notes": ["The remaining notes are on the crystal's structure and ground state.", "Its volume ends 6% smaller than in the measured structure from which it began. The calculation leaves out thermal and zero-point expansion."]}, "run_times": {"this_property": ["The learned potential PET-OMat, first guess at the structure, which DFT may not use (48 atoms): 23 s on 4 vCPUs (AMD EPYC).", "The learned potential PET-OMat, screening and relaxations of candidate slabs, 4 runs: from 4.8 min (at most 128 atoms, 1 face) to 15 min (at most 128 atoms, 6 faces) on 16 vCPUs, summing to 37 min.", "r²SCAN+rVV10 relaxation in a fixed cell, 6 runs (cell with vacuum): from 15 s (96 atoms, 9 k-points, 4 steps) to 1.8 min (144 atoms, 6 k-points, 7 steps) on 16 vCPUs, summing to 6.9 min.", "r²SCAN+rVV10 single point, 12 runs: from 8 s (48 atoms, 12 k-points, cell with vacuum) to 1.7 min (144 atoms, 8 k-points, cell with vacuum) on 16 vCPUs, summing to 6.3 min.", "r²SCAN+rVV10 single point with band energies, 5 runs: from 5 s (48 atoms, 12 k-points, bands at 1 k-point) to 3.0 min (144 atoms, 8 k-points, bands at 18 k-points, cell with vacuum) on 16 vCPUs, summing to 7.0 min.", "HSE06 single point with band energies (48 atoms, 32 k-points, bands at 3 k-points): 44 s on 32 vCPUs (AMD EPYC).", "HSE06 single point, 3 runs (cell with vacuum): from 42 s (48 atoms, 6 k-points) to 92 s (96 atoms, 3 k-points) on 16 vCPUs (AMD EPYC), summing to 3.4 min.", "Together these used 17 vCPU-hours.", "These runs were for 3 cuts of its faces together."]}}